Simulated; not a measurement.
{"formula": "Li2W2O7", "space_group": "P-1", "property": "electric field gradients and quadrupole couplings", "method": {"name": "r²SCAN", "program": "dft", "known_error": "In our tests on 74 crystals, 83 quadrupole couplings of various elements lay typically 10% from the measured ones, and within 25% four times in five, though small ones can be far off."}, "notes": ["The gradients are for atoms at rest. Vzz is the tensor's principal value of largest size. A coupling is the size of eQVzz/h, for the isotope's tabulated quadrupole moment Q (Stone, IAEA, INDC(NDS)-0833, 2021). A site's number counts its element's sites in the structure's order.", "Spin–orbit coupling is left out, which can move the gradients at and beside W. In our tests it moved some heavy elements' by next to nothing, and Bi's in Bi₂Se₃ by over half.", "We haven't compared a gradient at W1 and W2 with measurement, so the known error doesn't cover it.", "The remaining notes are on the crystal's structure and ground state.", "In a wide-gap oxide of Ti, V, Nb, Ta, Mo or W, the gap in r²SCAN is typically 0 to 15% below the measured edge of absorption, by our tests."], "caution": "Some of these results are doubtful; see the notes after them.", "structure": {"cell": {"a": 5.06, "b": 7.049, "c": 8.33, "alpha": 69.66, "beta": 77.44, "gamma": 84.82}, "sites": [["Li", "2i", 0.3093, 0.2394, 0.4046], ["Li", "2i", 0.1409, 0.5024, 0.7666], ["W", "2i", 0.1873, 0.9507, 0.8354], ["W", "2i", 0.3017, 0.7466, 0.3221], ["O", "2i", 0.0497, 0.1063, 0.6323], ["O", "2i", 0.0799, 0.7118, 0.8679], ["O", "2i", 0.1801, 0.9144, 0.0749], ["O", "2i", 0.1789, 0.5217, 0.3201], ["O", "2i", 0.3553, 0.6868, 0.5362], ["O", "2i", 0.3529, 0.2522, 0.7999], ["O", "2i", 0.4607, 0.0623, 0.266]], "relaxed_in": "r²SCAN", "starting_structure": "a calculated one from the Materials Project"}, "values": {"sites": {"Li1": {"Vzz_1e21_V_per_m2": -0.09, "asymmetry": 0.83, "Vzz_axis": "at 36° to its shortest bond (to O)", "isotope": "7Li", "quadrupole_coupling_size_MHz": 0.087, "highest_NQR_line_MHz": 0.049}, "Li2": {"Vzz_1e21_V_per_m2": -0.113, "asymmetry": 0.42, "Vzz_axis": "at 24° to its shortest bond (to O)", "isotope": "7Li", "quadrupole_coupling_size_MHz": 0.109, "highest_NQR_line_MHz": 0.056}, "W1": {"Vzz_1e21_V_per_m2": -12.8, "asymmetry": 0.34}, "W2": {"Vzz_1e21_V_per_m2": 24.4, "asymmetry": 0.57}, "O1": {"Vzz_1e21_V_per_m2": -4.16, "asymmetry": 0.9, "isotope": "17O", "quadrupole_coupling_size_MHz": 2.57, "highest_NQR_line_MHz": 0.691}, "O2": {"Vzz_1e21_V_per_m2": -2.36, "asymmetry": 0.49, "isotope": "17O", "quadrupole_coupling_size_MHz": 1.46, "highest_NQR_line_MHz": 0.42}, "O3": {"Vzz_1e21_V_per_m2": -5.51, "asymmetry": 0.71, "isotope": "17O", "quadrupole_coupling_size_MHz": 3.41, "highest_NQR_line_MHz": 0.947}, "O4": {"Vzz_1e21_V_per_m2": -0.95, "asymmetry": 0.98, "isotope": "17O", "quadrupole_coupling_size_MHz": 0.588, "highest_NQR_line_MHz": 0.156}, "O5": {"Vzz_1e21_V_per_m2": 0.93, "asymmetry": 0.41, "isotope": "17O", "quadrupole_coupling_size_MHz": 0.573, "highest_NQR_line_MHz": 0.167}, "O6": {"Vzz_1e21_V_per_m2": -2.15, "asymmetry": 0.8, "isotope": "17O", "quadrupole_coupling_size_MHz": 1.33, "highest_NQR_line_MHz": 0.365}, "O7": {"Vzz_1e21_V_per_m2": 1.52, "asymmetry": 0.95, "isotope": "17O", "quadrupole_coupling_size_MHz": 0.939, "highest_NQR_line_MHz": 0.25}}}, "ground_state": {"method": "r²SCAN", "program": "dft", "energy_above_hull_meV_per_atom": 0, "magnetic_order": "none"}, "notes_on_the_results": {"notes": ["Where the asymmetry is near 1, Vzz's sign and axis say little.", "The remaining notes are on the crystal's structure and ground state.", "The crystal's relaxation moved far from the starting structure."]}, "run_times": {"this_property": ["r²SCAN single point with electric field gradients (22 atoms, 160 k-points): 15 s on 16 vCPUs (AMD EPYC)."]}}